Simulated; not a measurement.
{"formula": "Ba3Ti2O6", "space_group": "I4/mmm", "property": "magnetic ground state among collinear orders", "method": {"name": "r²SCAN", "program": "dft", "known_error": "On oxides and halides that come out as metals without a U in our tests, it told rightly whether a magnet has a net moment or is an antiferromagnet in 25 of 44, and gave moments to 32 of 38 that have no magnetic order. Its competing phases and elements may have used any of our builds. Put on one zero, their energies agreed within 0.13 meV per atom in nine of ten, but about one magnetic run in fifty ended in another state."}, "caution": "Some of these results are doubtful; see the notes after them.", "structure": {"cell": {"a": 3.987, "c": 21.739}, "sites": [["Ba", "2a", 0, 0, 0], ["Ba", "4e", 0, 0, 0.1826], ["Ti", "4e", 0, 0, 0.3995], ["O", "4e", 0, 0, 0.3111], ["O", "8g", 0, 0.5, 0.0931]], "relaxed_in": "r²SCAN", "starting_structure": "a calculated one from the Alexandria database"}, "values": {"magnetic_order": "none", "kind_of_order_is_decided_in_this_method": true, "net_moment_μB_per_formula_unit": 0.0, "list_of_orders": [{"order": "parallel spins (0.2 μB on Ti)", "energy_meV_per_magnetic_atom": -6.8}, {"order": "no moments", "energy_meV_per_magnetic_atom": 0}]}, "ground_state": {"method": "r²SCAN", "program": "dft", "energy_above_hull_meV_per_atom": 48}, "notes_on_the_results": {"notes": ["By their coarse meshes of k-points, the list's energies can be several meV off.", "In r²SCAN+U the crystal comes out ferromagnetic instead.", "This is the lowest state found from nine collinear starts. The list's distances and energies, per Ti, are from rougher runs with fewer k-points, on the structure relaxed from parallel spins. With the two compared states relaxed and with the full k-points, none of them keeps its moments."]}}